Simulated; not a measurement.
{"formula": "HfRh3Ge2", "space_group": "P6_3/mmc", "property": "electric field gradients and quadrupole couplings", "method": {"name": "r²SCAN", "program": "dft", "known_error": "In our tests on 74 crystals, 83 quadrupole couplings of various elements lay typically 10% from the measured ones, and within 25% four times in five, though small ones can be far off."}, "notes": ["The gradients are for atoms at rest. Vzz is the tensor's principal value of largest size. A coupling is the size of eQVzz/h, for the isotope's tabulated quadrupole moment Q (Stone, IAEA, INDC(NDS)-0833, 2021). A site's number counts its element's sites in the structure's order.", "Spin–orbit coupling is left out, which can move the gradients at and beside Hf. In our tests it moved some heavy elements' by next to nothing, and Bi's in Bi₂Se₃ by over half."], "caution": "Some of these results are doubtful; see the notes after them.", "structure": {"cell": {"a": 4.244, "c": 11.651}, "sites": [["Hf", "2b", 0, 0, 0.25], ["Rh", "2a", 0, 0, 0], ["Rh", "4f", "1/3", "2/3", 0.1262], ["Ge", "4f", "1/3", "2/3", 0.5932]], "relaxed_in": "r²SCAN", "starting_structure": "a calculated one from the Alexandria database"}, "values": {"sites": {"Hf": {"Vzz_1e21_V_per_m2": -11.1, "asymmetry": 0.0, "isotope": "177Hf", "quadrupole_coupling_size_MHz": 907, "highest_NQR_line_MHz": 194}, "Rh1": {"Vzz_1e21_V_per_m2": null}, "Rh2": {"Vzz_1e21_V_per_m2": -2.16, "asymmetry": 0.0}, "Ge": {"Vzz_1e21_V_per_m2": 7.21, "asymmetry": 0.0, "Vzz_axis": "along c (towards a neighbouring Rh)", "isotope": "73Ge", "quadrupole_coupling_size_MHz": 34.1, "highest_NQR_line_MHz": 5.69}}}, "ground_state": {"method": "r²SCAN", "program": "dft", "energy_above_hull_meV_per_atom": 9, "magnetic_order": "none"}, "notes_on_the_results": {"notes": ["In 10²¹ V/m², Vzz comes out as −0.17 (asymmetry 0.00) at Rh1. That isn't given as a value, since it changes much with the k-points.", "By Löwdin's projections, Ge's p orbital along the axis of Vzz holds 0.90 electrons, and the two across it 1.00 each on average. These counts move charge from anions to cations, so they compare only between sites with like neighbours, and to about 0.03 electron. In our tests an imbalance of under 0.2 electron followed the gradient poorly.", "At Hf and Rh2, a coarser mesh of k-points may change the gradient by up to a quarter, or by 0.04 × 10²¹ V/m² where it is small."]}, "run_times": {"this_property": ["r²SCAN single point with electric field gradients (12 atoms, 1,350 k-points): 16 s on 16 vCPUs (AMD EPYC).", "r²SCAN single point with electric field gradients (12 atoms, 720 k-points): 28 s on 4 vCPUs (AMD EPYC).", "r²SCAN single point (12 atoms, 720 k-points): 35 s on 4 vCPUs (AMD EPYC).", "Together these used 8.5 vCPU-minutes."]}}